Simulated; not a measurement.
{"formula": "SrAg2Sn2", "space_group": "C2/m", "property": "Mössbauer parameters", "of": {"nucleus": "119Sn"}, "method": {"name": "r²SCAN", "program": "dft", "known_error": "In our tests its isomer shifts missed 27 measured ones by 0.12 mm/s on average, and its splittings were typically a quarter off, and too large for tin(II)."}, "notes": ["The parameters are for atoms at rest. Velocities are for the γ ray of 23.87 keV. The splitting has the sign of eQVzz, for the excited level's tabulated quadrupole moment Q of −132 mb (Stone, IAEA, INDC(NDS)-0833, 2021).", "The isomer shift is against CaSnO₃ or SnO₂, from the density at the nucleus by a straight line that is fitted to the measured shifts of 27 sites. How well it ranks similar crystals hasn't been tested.", "Spin–orbit coupling is left out, which can move the gradients at and beside Sn. In our tests it moved some heavy elements' by next to nothing, and Bi's in Bi₂Se₃ by over half."], "values": {"sites": {"Sn": {"isomer_shift_mm_per_s": 1.95, "quadrupole_splitting_mm_per_s": -0.62, "Vzz_1e21_V_per_m2": 7.44, "asymmetry": 0.02, "Vzz_axis": "towards a neighbouring Sn"}}}, "structure": {"cell": {"a": 12.424, "b": 4.698, "c": 4.717, "beta": 111.22}, "sites": [["Sr", "2a", 0, 0, 0], ["Ag", "4i", 0.2495, 0, 0.779], ["Sn", "4i", 0.378, 0, 0.3989]], "relaxed_in": "r²SCAN", "starting_structure": "a guess, made by putting other elements into another crystal's structure, and relaxing or resizing it with learned potentials"}, "ground_state": {"method": "r²SCAN", "program": "dft", "energy_above_hull_meV_per_atom": 0, "magnetic_order": "none"}, "notes_on_the_results": {"notes": ["By Löwdin's projections, Sn's valence shell holds 1.45 s and 3.12 p electrons, of which the p orbital along the axis of Vzz holds 0.91 electrons, and the two across it 1.11 each on average. These counts move charge from anions to cations, so they compare only between sites with like neighbours, and to about 0.03 electron. In our tests an imbalance of under 0.2 electron followed the gradient poorly. In a few test crystals an s electron was worth about +3.6 mm/s of shift, and a p electron −0.4."]}, "run_times": {"this_property": ["r²SCAN single point with electric field gradients, 2 runs (5 atoms): 12 s (1,620 k-points) and 19 s (3,087 k-points) on 16 vCPUs (AMD EPYC).", "r²SCAN single point (5 atoms, 864 k-points): 36 s on 4 vCPUs (AMD EPYC).", "Together these used 11 vCPU-minutes."]}}